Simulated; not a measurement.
{"formula": "Ba2FeS3", "space_group": "Pnma", "property": "relaxed structure and formation energy", "method": {"name": "r²SCAN+rVV10", "program": "dft"}, "notes": ["A learned potential took the relaxation's first steps, and DFT finished it. No distortion of lower symmetry was looked for, except any that an order of spins or orbitals brings, so the crystal may be unstable against one.", "The hull is built from a list of measured and predicted phases of these elements, in the same method. Most of those were relaxed by a learned potential and then loosely by DFT, which in a few left the potential's cell as it was.", "In our tests the cohesive energies of 22 transition metals missed by 0.4 eV per atom on average, and a compound carries its elements' errors in proportion.", "A label such as Ba1 counts that element's sites, in the structure's order.", "The formation energy is relative to bcc Ba, ferromagnetic bcc Fe and orthorhombic S₈.", "Our list of phases has no other structure of this formula, so none was compared.", "Its gap is called direct or indirect in the zone of the magnetic cell, which is twice as large as the crystal's primitive cell and folds its bands.", "r²SCAN's large moments can open a gap in a chalcogenide or pnictide of Fe, Co or Ni that is really a metal, as FeSe is, though a real gap may also be over twice as wide.", "r²SCAN+rVV10 can choose the wrong magnetic order, or give one to a crystal that really has none.", "r²SCAN puts the magnetic metals Cr, Fe and Co too low in energy beside many of their compounds, so this crystal's energy above the hull may be too high."], "values": {"formation_energy_eV_per_atom": -1.841, "energy_above_hull_meV_per_atom": 10, "cohesive_energy_eV_per_atom": 4.94, "band_gap_eV": 0.78, "gap_is_direct": false, "least_direct_gap_eV": 0.82, "density_g_per_cm3": 4.5, "volume_Å3_per_atom": 26.26, "magnetic_order": "antiferromagnetic", "kind_of_order_is_decided_in_this_method": true, "net_moment_μB_per_formula_unit": 0.0, "dimensions_of_bonding": 3, "is_polar": false, "nearest_neighbours_Å": {"Fe–S": 2.3, "Ba–S": 3.13}, "neighbours": {"Ba1": "7 S at 3.13 to 3.22 Å", "Ba2": "7 S at 3.19 to 3.27 Å [1 more S at 3.95 Å]", "Fe": "4 S (1 at 2.30, 1 at 2.33 and 2 at 2.39 Å) [FeS₄ tetrahedron, angles 105 to 124°]", "S1": "1 Fe at 2.30 Å and 5 Ba (2 at 3.13, 1 at 3.17 and 2 at 3.27 Å)", "S2": "2 Fe at 2.39 Å (124° apart) and 4 Ba (1 at 3.19, 1 at 3.22 and 2 at 3.25 Å)", "S3": "1 Fe at 2.33 Å and 5 Ba (2 at 3.17, 1 at 3.19 and 2 at 3.22 Å)"}, "shortest_distances_of_other_pairs_Å": {"Ba–Fe": 3.54}, "lowest_mixture_of_other_formulas": [{"formula": "Ba7Fe6S14", "space_group": "C2/c", "share_of_atoms": 0.643, "formation_energy_eV_per_atom": -1.609, "structure_is_from": "the Materials Project"}, {"formula": "BaS", "space_group": "Fm-3m", "share_of_atoms": 0.333, "formation_energy_eV_per_atom": -2.448, "structure_is_from": "the Materials Project"}, {"formula": "Fe", "share_of_atoms": 0.024}], "energy_above_that_mixture_meV_per_atom": 10}, "structure": {"cell": {"a": 12.132, "b": 4.218, "c": 12.316}, "sites": [["Ba", "4c", 0.0109, 0.25, 0.1735], ["Ba", "4c", 0.1737, 0.25, 0.5232], ["Fe", "4c", 0.2562, 0.25, 0.8032], ["S", "4c", 0.1357, 0.25, 0.9474], ["S", "4c", 0.2723, 0.25, 0.2171], ["S", "4c", 0.4394, 0.25, 0.8598]], "relaxed_in": "r²SCAN+rVV10", "before_relaxation": {"source": "a calculated one from the Open Quantum Materials Database", "space_group": "Pnma", "cell": {"a": 12.175, "b": 4.252, "c": 12.465}, "sites": [["Ba", "4c", 0.0108, 0.25, 0.1745], ["Ba", "4c", 0.1743, 0.25, 0.5249], ["Fe", "4c", 0.2565, 0.25, 0.805], ["S", "4c", 0.1363, 0.25, 0.9462], ["S", "4c", 0.2725, 0.25, 0.2163], ["S", "4c", 0.4372, 0.25, 0.8603]]}}, "notes_on_the_results": {"notes": ["Through its 7 S, Ba1 shares edges with 10 Ba and 4 Fe, and corners with 6 Ba and 1 Fe. Through its 7 S, Ba2 shares faces with 2 Ba, edges with 8 Ba and 3 Fe, and corners with 4 Ba and 3 Fe. Through its 4 S, Fe shares edges with 7 Ba, and corners with 4 Ba and 2 Fe (Fe–S–Fe 124°).", "The relaxed crystal is itself among the listed phases, one from the Materials Project, and the Materials Project or the COD lists a sample in its space group."], "on_the_method": {"known_error": "On compounds with a large volume per atom in our tests, it missed measured formation enthalpies by 0.06 eV per atom and volumes by 1.7% on average. Its competing phases and elements may have used any of our builds. Put on one zero, their energies agreed within 0.13 meV per atom in nine of ten, but about one magnetic run in fifty ended in another state."}}, "run_times": {"relaxation_and_ground_state": ["The learned potential PET-OMat, first guess at the structure, which DFT may not use (24 atoms): 11 s on 4 vCPUs (AMD EPYC).", "r²SCAN+rVV10 single point, 18 runs (spin-polarised): from 13 s (24 atoms, 32 k-points, light settings) to 51 s (48 atoms, 45 k-points) on 16 vCPUs (AMD EPYC), summing to 6.9 min.", "r²SCAN+rVV10 single point (24 atoms, 32 k-points, light settings): 21 s on 4 vCPUs (AMD EPYC).", "r²SCAN+rVV10 relaxation, 2 runs (spin-polarised, 5 steps): 32 s (24 atoms, 32 k-points) and 43 s (48 atoms, 16 k-points) on 16 vCPUs (AMD EPYC).", "r²SCAN+rVV10 single point with band energies, 3 runs (48 atoms, 45 k-points, spin-polarised): from 58 s (bands at 10 k-points) to 1.7 min (bands at 44 k-points) on 16 vCPUs (AMD EPYC), summing to 4.3 min.", "Together these used 3.3 vCPU-hours."]}}